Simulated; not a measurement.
{"formula": "Sr3Ca2Ga2", "space_group": "C2/m", "property": "electric field gradients and quadrupole couplings", "method": {"name": "r²SCAN", "program": "dft", "known_error": "These runs use the DFT code's usual PAW data, as the ground state did."}, "notes": ["The gradients are for atoms at rest. Vzz is the tensor's principal value of largest size. A coupling is the size of eQVzz/h, for the isotope's tabulated quadrupole moment Q (Stone, IAEA, INDC(NDS)-0833, 2021). A site's number counts its element's sites in the structure's order.", "The gradients are those of the magnetic state, whose order, uneven filling of the orbitals or slight distortion can give a site a gradient or an asymmetry that the structure's symmetry forbids. Where it makes a site's atoms differ, the largest is given. An NQR line leaves out the hyperfine field of that order, which would split it."], "caution": "Some of these results are doubtful; see the notes after them.", "values": {"sites": {"Sr1": {"Vzz_1e21_V_per_m2": 8.6, "asymmetry": 0.43, "isotope": "87Sr", "quadrupole_coupling_size_MHz": 63.4, "highest_NQR_line_MHz": 10.4}, "Sr2": {"Vzz_1e21_V_per_m2": -2.77, "asymmetry": 0.11, "isotope": "87Sr", "quadrupole_coupling_size_MHz": 20.4, "highest_NQR_line_MHz": 3.4}, "Ca": {"Vzz_1e21_V_per_m2": 1.55, "asymmetry": 0.1, "isotope": "43Ca", "quadrupole_coupling_size_MHz": 1.53, "highest_NQR_line_MHz": 0.327}, "Ga": {"Vzz_1e21_V_per_m2": 6.94, "asymmetry": 0.73, "Vzz_axis": "along b", "isotope": "69Ga", "quadrupole_coupling_size_MHz": 28.7, "highest_NQR_line_MHz": 15.6}}}, "structure": {"cell": {"a": 14.406, "b": 4.136, "c": 9.52, "beta": 113.21}, "sites": [["Sr", "2a", 0, 0, 0], ["Sr", "4i", 0.1221, 0, 0.4382], ["Ca", "4i", 0.3289, 0, 0.1672], ["Ga", "4i", 0.3162, 0, 0.7919]], "relaxed_in": "r²SCAN", "starting_structure": "a calculated one from the Alexandria database"}, "ground_state": {"method": "r²SCAN", "program": "dft", "energy_above_hull_meV_per_atom": null, "magnetic_order": "ferromagnetic", "kind_of_order_is_decided_in_this_method": false}, "notes_on_the_results": {"notes": ["At Sr1, Sr2 and Ca, a coarser mesh of k-points may change the gradient by up to a quarter, or by 0.04 × 10²¹ V/m² where it is small.", "The remaining notes are on the crystal's structure and ground state.", "DFT often gives a metal weak moments that the real one lacks, so this one's may not be real.", "We don't give the energy above the hull, which is in doubt."]}, "run_times": {"this_property": ["r²SCAN single point with electric field gradients (7 atoms, 1,600 k-points, spin-polarised): 3.3 min on 16 vCPUs (Intel Xeon).", "r²SCAN single point with electric field gradients on a coarser k-mesh as a check (7 atoms, 800 k-points, spin-polarised): 99 s on 16 vCPUs (Intel Xeon).", "Together these used 80 vCPU-minutes."]}}